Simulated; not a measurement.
{"formula": "La2ZnPdO6", "space_group": "P2_1/c", "property": "spin–orbit splittings at the band edges", "method": {"name": "r²SCAN with spin–orbit coupling", "program": "dft", "known_error": "In our tests on 11 semiconductors with no atom heavier than tellurium, r²SCAN's split-off energies were typically 5% under the measured ones (in Carrier and Wei, arXiv:cond-mat/0403409), while its gaps are usually too narrow, and its spin splittings have had only one test against measurement (Sakano et al., arXiv:1205.3005)."}, "notes": ["The bands, and so the gap, were made self-consistent with spin–orbit coupling, with no atom moved.", "The crystal has an inversion, which with time reversal keeps every level twofold, so no band's spins are split.", "Coordinates of k are in the reciprocal axes of the conventional cell.", "The remaining notes are on the crystal's structure and ground state.", "The gap of an oxide of Zn, Cd, In or tetravalent Sn in r²SCAN is often half the real one."], "structure": {"cell": {"a": 5.583, "b": 5.652, "c": 9.673, "beta": 125.22}, "sites": [["La", "4e", 0.2594, 0.0451, 0.7496], ["Zn", "2a", 0, 0, 0], ["Pd", "2d", 0.5, 0, 0.5], ["O", "4e", 0.169, 0.0186, 0.253], ["O", "4e", 0.2573, 0.7064, 0.0448], ["O", "4e", 0.3409, 0.213, 0.0456]], "relaxed_in": "r²SCAN", "starting_structure": "a calculated one from the Alexandria database"}, "values": {"r²SCAN_gap_without_the_coupling_eV": 1.69, "r²SCAN_gap_with_the_coupling_eV": 1.65, "valence_top_at": "zone-boundary point k = (0.5, 0.5, −0.5)", "conduction_bottom_at": "Γ", "valence_spin_splitting_meV": 0, "valence_spin_splitting_coefficient_α_eV_Å": 0, "conduction_spin_splitting_meV": 0, "conduction_spin_splitting_coefficient_α_eV_Å": 0}, "ground_state": {"method": "r²SCAN", "program": "dft", "energy_above_hull_meV_per_atom": 0, "magnetic_order": "none"}, "notes_on_the_results": {"notes": ["Without the coupling, neither edge is a threefold level that lies clear of the other bands, so no split-off energy is given."]}, "run_times": {"this_property": ["r²SCAN+SOC single point with band energies (20 atoms, 36 k-points, with a search for the band edges over many further k-points): 22 s on 16 vCPUs (AMD EPYC)."]}}